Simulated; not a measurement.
{"formula": "FeSb2Se4", "space_group": "C2/m", "property": "band gap", "method": {"name": "HSE06, without phonons or spin–orbit coupling, but for the values that name the coupling", "program": "dft", "known_error": "In our tests on 44 magnetic insulators of 3d metals, HSE06 missed the measured gap, mostly an edge of absorption, by 0.7 eV on average, and was usually too wide."}, "notes": ["Whether the gap is direct is judged in the zone of the magnetic cell, which is twice as large as the crystal's primitive cell and folds its bands.", "HSE06 can open a false gap in a magnetic chalcogenide, pnictide or intermetallic compound of V, Cr, Fe, Co or Ni that is really a metal, or make a real gap far too wide: in one of our tests three times the measured one.", "That is with the moments along c, and is only an estimate, since a magnet's band edges may be other states in the two methods.", "The remaining notes are on the crystal's structure and ground state.", "r²SCAN+rVV10 can choose the wrong magnetic order, or give one to a crystal that really has none."], "caution": "The crystal's structure or ground state is in some doubt; see the notes after the results.", "structure": {"cell": {"a": 12.898, "b": 3.946, "c": 15.376, "beta": 114.63}, "sites": [["Fe", "2a", 0, 0, 0], ["Fe", "2d", 0, 0.5, 0.5], ["Sb", "4i", 0.147, 0, 0.3767], ["Sb", "4i", 0.223, 0, 0.8657], ["Se", "4i", 0.1516, 0, 0.55], ["Se", "4i", 0.1542, 0, 0.1697], ["Se", "4i", 0.3865, 0, 0.0401], ["Se", "4i", 0.4867, 0, 0.3262]], "relaxed_in": "r²SCAN+rVV10", "starting_structure": "a calculated one from the Open Quantum Materials Database"}, "values": {"band_gap_eV": 1.39, "gap_type": "indirect", "least_direct_gap_eV": 1.59, "band_gap_with_spin_orbit_eV": 1.37}, "ground_state": {"method": "r²SCAN+rVV10", "program": "dft", "energy_above_hull_meV_per_atom": 40, "band_gap_eV": 0.57, "band_gap_with_spin_orbit_eV": 0.54, "magnetic_order": "antiferromagnetic", "kind_of_order_is_decided_in_this_method": false}, "notes_on_the_results": {"notes": ["The gap with spin–orbit coupling is HSE06's, less the 0.02 eV that the coupling takes from the gap in r²SCAN+rVV10 on this structure.", "The remaining notes are on the crystal's structure and ground state.", "The magnetic order is undecided, since an order in a larger cell might lie lower by a rougher run, and the search that included it couldn't be completed.", "In its magnetic order, a distortion strains the crystal by up to 0.7% and shifts atoms by up to 0.03 Å, which is averaged out in the structure that is given."]}, "run_times": {"this_property": ["HSE06 single point with band energies (28 atoms, 12 k-points, bands at 7 k-points, spin-polarised): 69 min on 32 vCPUs (Intel Xeon)."]}}